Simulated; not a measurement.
{"conductor": "MoP (WC type)", "space_group": "P-6m2 (187)", "shape": "a free-standing (0001) film with both faces ending in Mo", "atoms_in_the_bare_cut's_repeat": "Mo6P5", "cover_on_the_upper_face": "N", "nominal_thickness_nm_at_r²SCAN's_lattice": 1.75, "series": ["The (0001) films of MoP (WC type) with both faces ending in Mo, with N on the upper face", "Covers on the 1.75 nm (0001) film of MoP (WC type) with both faces ending in Mo"], "about": "The ballistic conductance counts the channels that are open along the current, with the atoms at rest. It's the most that this perfect periodic structure could pass, with ideal contacts, and isn't a resistivity: a real line conducts far less once it's longer than a mean free path, and roughness can scatter its surface's states most.", "method": "Plane-wave PAW DFT in VASP, in r²SCAN, PBEsol, RPBE and PBEsol+SOC, at 450 eV, with the datasets N, P and Mo_pv, about 13 Å of vacuum and no dipole correction. The structure is r²SCAN's, and in PBEsol and RPBE it's scaled evenly to that method's own bulk volume, without being relaxed again. PBEsol+SOC adds spin–orbit coupling to PBEsol's converged potential, without further self-consistency. The self-consistent run, which gives the work function, has a Gaussian smearing of 0.06 eV, and k-points that span 60 Å or more. In its fixed potential we took the bands and their slopes at 126 k-points in r²SCAN. Our own script then continued each level linearly across its cell of that mesh, found the chemical potential at 300 K, and averaged the number of open channels over the electrons' energies. The bulk's values are calculated likewise, along the same direction. The nominal thickness is that of a layer that holds the conductor's atoms at the bulk's mean volume for an atom. The adsorption energy is over the bare film and half of a molecule of N2, at 0 K and with no zero-point energy, so a negative one binds. 1 fΩ m² is 10⁻¹⁵ Ω m², and one quantum is 77.5 µS.", "structure_found_by": "It's a flat cut through the crystal. It keeps r²SCAN's bulk lattice along its plane, in the shortest repeat. PBEsol relaxed all its atoms, both as cut and from a shaken start with no symmetry. The shaken one ended no lower, to within 5 meV, so r²SCAN then relaxed the other. Longer repeats and other packings weren't searched, so it needn't be the lowest form, and a real film might reconstruct or break up. One N atom in each 2 of those repeats was then set on the upper face at 6 places in turn, and the whole film was shaken and relaxed in PBEsol. Those ended up to 0.13 eV apart, and r²SCAN relaxed the lowest, in any symmetry that it nearly had and that cost it no energy. It did the same for the next that was over 0.02 eV higher, and this is the lower of the two. Other coverages, other orders and starts beneath the face weren't tried. The cover has one atom in every 2 repeats of the bare film, or 5.5 per nm². It's perfectly ordered, so it changes the bands but scatters nothing. Its atoms lie 3.2 Å apart, in rows that are 5.6 Å apart and run at 60° to [11-20] and 30° to [1-100]. r²SCAN's relaxation has 0.1 eV of smearing, and k-points that span 40 Å or more. With those it also tried a start with parallel moments and one with mixed signs. No moment of 0.1 μB stayed that lowers the cell by 3 meV, so the final runs start with no spin.", "tests": "Our sums gave free electrons' exact conductance within 1% in one, two and three dimensions, but they can miscount at a node or a small gap, usually upwards, unless the mesh there is very fine. Several metals' bulk conductances are within about 1% of those that a second code, our DFT code, gave by another method, and CoSi's and CuAl2's within 3%. A finer mesh moved most tested bulks' by at most about 1%. In seven films, of Cu, Ru, Mo, NiAl, MoP, CoSi and NbAs, a cutoff of 600 eV, 5 Å more vacuum, denser k-points or a finer mesh for the bands moved r²SCAN's conductance by at most 1.1%, its excess energy by 0.4% and its work function by 0.03 eV (0.7%). ", "lab_check": "The conductance hasn't been checked against measurements. The work functions missed our check, on 24 clean faces of ten elements, in films of 1.5 nm or more, against Derry, Kern and Worth's recommended values (as arXiv:1902.07811 quotes them). On average r²SCAN's were 0.28 eV (5.9%) off, PBEsol's 0.20 eV (4.2%) and RPBE's 0.41 eV (8.7%), mostly too low, where our mark was 5%. Their changes between faces were 38 to 43% off, against a mark of 35%, though about 89% had the right sign.", "results": {"r²SCAN": {"ballistic_conductance_along": {"[11-20]": {"in_quanta_of_2e2_over_h_per_nm_of_width": 9.91, "per_area_of_the_cross_section_per_fOhm_m2": 0.439, "the_bulk's_per_fOhm_m2": 0.6, "over_the_bulk's": 0.732, "over_the_bare_film's": 0.794, "quanta_with_the_chemical_potential_shifted_by_eV": {"-0.2": 9.94, "-0.1": 10.0, "+0.1": 9.68, "+0.2": 9.41}, "conductivity_over_the_bulk's_if_all_states_had_one_lifetime": 0.403}, "[1-100]": {"in_quanta_of_2e2_over_h_per_nm_of_width": 10.0, "per_area_of_the_cross_section_per_fOhm_m2": 0.443, "the_bulk's_per_fOhm_m2": 0.593, "over_the_bulk's": 0.747, "over_the_bare_film's": 0.786, "quanta_with_the_chemical_potential_shifted_by_eV": {"-0.2": 11.5, "-0.1": 10.7, "+0.1": 9.95, "+0.2": 10.1}, "conductivity_over_the_bulk's_if_all_states_had_one_lifetime": 0.405}}, "density_of_states_at_the_chemical_potential_per_eV_and_atom_of_the_conductor": 0.503, "the_bulk's_density_of_states": 0.369, "mean_of_the_two_faces'_work_functions_eV": 4.49, "adsorption_energy_eV_per_atom": -1.96}, "PBEsol": {"lengths_scaled_by": 0.993, "ballistic_conductance_along": {"[11-20]": {"in_quanta_of_2e2_over_h_per_nm_of_width": 10.6, "per_area_of_the_cross_section_per_fOhm_m2": 0.472, "the_bulk's_per_fOhm_m2": 0.628, "over_the_bulk's": 0.752, "over_the_bare_film's": 0.757, "quanta_with_the_chemical_potential_shifted_by_eV": {"-0.2": 10.5, "-0.1": 10.7, "+0.1": 10.4, "+0.2": 9.93}, "conductivity_over_the_bulk's_if_all_states_had_one_lifetime": 0.406}, "[1-100]": {"in_quanta_of_2e2_over_h_per_nm_of_width": 10.7, "per_area_of_the_cross_section_per_fOhm_m2": 0.478, "the_bulk's_per_fOhm_m2": 0.62, "over_the_bulk's": 0.771, "over_the_bare_film's": 0.755, "quanta_with_the_chemical_potential_shifted_by_eV": {"-0.2": 12.1, "-0.1": 11.4, "+0.1": 10.7, "+0.2": 10.5}, "conductivity_over_the_bulk's_if_all_states_had_one_lifetime": 0.413}}, "density_of_states_at_the_chemical_potential_per_eV_and_atom_of_the_conductor": 0.552, "the_bulk's_density_of_states": 0.384, "mean_of_the_two_faces'_work_functions_eV": 4.53, "adsorption_energy_eV_per_atom": -2.05}, "RPBE": {"lengths_scaled_by": 1.0061, "ballistic_conductance_along": {"[11-20]": {"in_quanta_of_2e2_over_h_per_nm_of_width": 10.3, "per_area_of_the_cross_section_per_fOhm_m2": 0.451, "the_bulk's_per_fOhm_m2": 0.604, "over_the_bulk's": 0.747, "over_the_bare_film's": 0.757, "quanta_with_the_chemical_potential_shifted_by_eV": {"-0.2": 10.5, "-0.1": 10.3, "+0.1": 9.91, "+0.2": 9.47}, "conductivity_over_the_bulk's_if_all_states_had_one_lifetime": 0.41}, "[1-100]": {"in_quanta_of_2e2_over_h_per_nm_of_width": 10.4, "per_area_of_the_cross_section_per_fOhm_m2": 0.459, "the_bulk's_per_fOhm_m2": 0.597, "over_the_bulk's": 0.768, "over_the_bare_film's": 0.757, "quanta_with_the_chemical_potential_shifted_by_eV": {"-0.2": 11.9, "-0.1": 11.1, "+0.1": 10.4, "+0.2": 10.1}, "conductivity_over_the_bulk's_if_all_states_had_one_lifetime": 0.414}}, "density_of_states_at_the_chemical_potential_per_eV_and_atom_of_the_conductor": 0.576, "the_bulk's_density_of_states": 0.408, "mean_of_the_two_faces'_work_functions_eV": 4.29, "adsorption_energy_eV_per_atom": -1.54}, "PBEsol+SOC": {"lengths_scaled_by": 0.993, "ballistic_conductance_along": {"[11-20]": {"in_quanta_of_2e2_over_h_per_nm_of_width": 10.5, "per_area_of_the_cross_section_per_fOhm_m2": 0.466, "the_bulk's_per_fOhm_m2": 0.627, "over_the_bulk's": 0.743, "over_the_bare_film's": 0.76, "quanta_with_the_chemical_potential_shifted_by_eV": {"-0.2": 10.4, "-0.1": 10.6, "+0.1": 9.99, "+0.2": 9.74}, "conductivity_over_the_bulk's_if_all_states_had_one_lifetime": 0.397}, "[1-100]": {"in_quanta_of_2e2_over_h_per_nm_of_width": 10.6, "per_area_of_the_cross_section_per_fOhm_m2": 0.474, "the_bulk's_per_fOhm_m2": 0.619, "over_the_bulk's": 0.765, "over_the_bare_film's": 0.763, "quanta_with_the_chemical_potential_shifted_by_eV": {"-0.2": 12.0, "-0.1": 11.3, "+0.1": 10.4, "+0.2": 10.4}, "conductivity_over_the_bulk's_if_all_states_had_one_lifetime": 0.406}}, "density_of_states_at_the_chemical_potential_per_eV_and_atom_of_the_conductor": 0.545, "the_bulk's_density_of_states": 0.385}}, "agreement_on_the_conductance_per_area": {"[11-20]": {"range_across_methods_as_percent_of_their_mean": 7, "it_is": "below the bulk's in every method"}, "[1-100]": {"range_across_methods_as_percent_of_their_mean": 7, "it_is": "below the bulk's in every method"}}, "inside_the_film": {"about": "In r²SCAN. The shares of the conductance along [11-20] weigh each state by its projections on the atoms' spheres, which favour d orbitals.", "layers": 11, "spacings_of_the_top_layers_in_the_bulk_and_here_A": [[1.59, 1.573], [1.59, 1.592], [1.59, 1.59]], "the_cover": {"atoms_per_nm2": 5.5, "height_over_the_conductor's_highest_atom_A": 0.95, "bonds_within_1.25_times_its_shortest_A": {"Mo": [1.94, 1.94, 2.09]}, "percent_of_the_conductance": 0.6}, "percent_of_the_conductance_by_layer_from_the_top": [["Mo2", 15.8], ["P2", 0.7], ["Mo2", 14.4], ["P2", 0.6], ["Mo2", 13.8], ["P2", 0.8], ["Mo2", 14.0], ["P2", 0.9], ["Mo2", 19.0], ["P2", 0.7], ["Mo2", 18.8]]}, "structure_in_r²SCAN": {"repeat_A": [[4.8539, 2.8024, 0.0], [-1.618, 2.8024, 0.0]], "currents'_directions": {"[11-20]": [1.0, 0.0, 0.0], "[1-100]": [0.0, -1.0, 0.0]}, "atoms_A": [["Mo", 0.077, 0.057, 7.64], ["P", 1.692, 0.989, 9.035], ["Mo", 0.074, 0.056, 10.718], ["P", 1.692, 0.989, 12.296], ["Mo", 0.073, 0.055, 13.906], ["P", 1.69, 0.988, 15.505], ["Mo", 0.073, 0.055, 17.088], ["P", 1.697, 0.993, 18.693], ["Mo", 0.075, 0.056, 20.253], ["P", 1.637, 0.958, 21.896], ["Mo", -0.148, -0.073, 23.374], ["Mo", 1.69, 2.857, 7.643], ["P", 3.311, 3.792, 9.032], ["Mo", 1.692, 2.858, 10.723], ["P", 3.312, 3.793, 12.294], ["Mo", 1.693, 2.858, 13.914], ["P", 3.313, 3.794, 15.499], ["Mo", 1.692, 2.858, 17.102], ["P", 3.308, 3.791, 18.684], ["Mo", 1.691, 2.857, 20.305], ["P", 3.354, 3.817, 21.847], ["Mo", 1.933, 2.997, 23.515], ["N", -1.687, -0.962, 24.464]]}, "run_times": ["r²SCAN relaxation of a bulk crystal, in VASP, 4 runs (1 to 2 atoms): 13 to 80 s each on 16 vCPUs (AMD EPYC).", "r²SCAN bands of a bulk crystal, in VASP (2 atoms): 307 s on 16 vCPUs (AMD EPYC).", "PBEsol relaxation of a bulk crystal, in VASP, 4 runs (1 to 2 atoms): 6 to 25 s each on 16 vCPUs (AMD EPYC).", "PBEsol bands of a bulk crystal, in VASP (2 atoms): 85 s on 16 vCPUs (Intel Xeon).", "RPBE relaxation of a bulk crystal, in VASP, 4 runs (1 to 2 atoms): 9 to 28 s each on 16 vCPUs (AMD EPYC).", "RPBE bands of a bulk crystal, in VASP (2 atoms): 112 s on 16 vCPUs (AMD EPYC).", "PBEsol bands with spin–orbit coupling of a bulk crystal, in VASP (2 atoms): 344 s on 16 vCPUs (AMD EPYC).", "PBEsol relaxation of a film, in VASP, 2 runs (11 atoms): 150 to 601 s each on 16 vCPUs (AMD EPYC).", "r²SCAN relaxation of a film, in VASP (11 atoms): 551 s on 16 vCPUs (AMD EPYC).", "r²SCAN single point of a film, in VASP, 3 runs (11 atoms): 535 to 872 s each on 16 vCPUs (AMD EPYC).", "r²SCAN bands of a film, in VASP (11 atoms): 570 s on 16 vCPUs (AMD EPYC).", "r²SCAN single point of a bulk crystal, in VASP, 2 runs (1 to 2 atoms): 17 to 59 s each on 16 vCPUs (AMD EPYC, Intel Xeon).", "PBEsol bands of a film, in VASP (11 atoms): 339 s on 16 vCPUs (AMD EPYC).", "PBEsol single point of a bulk crystal, in VASP, 2 runs (1 to 2 atoms): 12 to 16 s each on 16 vCPUs (AMD EPYC, Intel Xeon).", "RPBE bands of a film, in VASP (11 atoms): 304 s on 16 vCPUs (AMD EPYC).", "RPBE single point of a bulk crystal, in VASP, 2 runs (1 to 2 atoms): 9 to 16 s each on 16 vCPUs (AMD EPYC).", "PBEsol bands with spin–orbit coupling of a film, in VASP (11 atoms): 980 s on 16 vCPUs (Intel Xeon).", "PBEsol relaxation of a film, in VASP, 8 runs (23 atoms): 98 to 3,655 s each on 32 vCPUs (AMD EPYC, Intel Xeon).", "PBEsol relaxation of a film, in VASP, which ended unfinished (23 atoms): 3,131 s on 32 vCPUs (AMD EPYC).", "r²SCAN relaxation of a film, in VASP, 2 runs (23 atoms): 1,218 to 2,288 s each on 32 vCPUs (AMD EPYC, Intel Xeon).", "r²SCAN single point of a film, in VASP, 4 runs (23 atoms): 1,071 to 2,700 s each on 32 vCPUs (AMD EPYC).", "r²SCAN bands of a film, in VASP (23 atoms): 4,882 s on 32 vCPUs (AMD EPYC).", "r²SCAN relaxation of a molecule, in VASP, 2 runs (2 atoms): 21 to 35 s each on 16 vCPUs (AMD EPYC).", "r²SCAN single point of a molecule, in VASP (2 atoms): 20 s on 16 vCPUs (AMD EPYC).", "PBEsol bands of a film, in VASP (23 atoms): 1,595 s on 32 vCPUs (AMD EPYC).", "PBEsol single point of a film, in VASP (11 atoms): 296 s on 16 vCPUs (AMD EPYC).", "PBEsol relaxation of a molecule, in VASP, 2 runs (2 atoms): 8 to 25 s each on 16 vCPUs (AMD EPYC, Intel Xeon).", "PBEsol single point of a molecule, in VASP (2 atoms): 11 s on 16 vCPUs (AMD EPYC).", "RPBE bands of a film, in VASP (23 atoms): 927 s on 32 vCPUs (Intel Xeon).", "RPBE single point of a film, in VASP (11 atoms): 259 s on 16 vCPUs (Intel Xeon).", "RPBE relaxation of a molecule, in VASP, 2 runs (2 atoms): 7 to 18 s each on 16 vCPUs (AMD EPYC, Intel Xeon).", "RPBE single point of a molecule, in VASP (2 atoms): 19 s on 16 vCPUs (AMD EPYC).", "PBEsol bands with spin–orbit coupling of a film, in VASP (23 atoms): 2,923 s on 32 vCPUs (AMD EPYC)."]}